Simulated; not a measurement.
{"series": "Ions by the loss of Cl from TaFₙCl2, in the gas", "what_changes": "the number of F ligands, n", "about": "These values are gathered from the members' own records, and the series may have further members that aren't given here. A pair of members is compared in the methods that have both. The methods disagree on it if two put it in opposite orders, each by more than any stated margin, and it's otherwise too close to tell if one is within that margin. Signs are counted likewise. A percentage is null where the mean size is within the margin. Agreement between methods doesn't show that they're right.", "quantities": [{"quantity": "the threshold at 0 K of dissociative attachment, with the electron on what is lost, in eV", "methods_and_checks": ["A threshold is the least energy that an electron has to bring for the parts at rest, with no barrier or resonance calculated, and a negative one means that the step gives out energy. Single points in PySCF, in a triple-zeta basis with diffuse functions (quadruple zeta for CCSD(T)), on ωB97X-D3(BJ) structures, with a shared spin–orbit shift and, unless the value is vertical, zero-point energy. A member may never have been made. Each ion has the lowest form that any start reached. Other isomers weren't searched for, and may lie lower. Thresholds of attachment aren't checked against measurements."], "members": [{"member": "e⁻ + TaCl2 → TaCl + Cl⁻", "note": "The methods disagree on the spin of TaCl2: the doublet is lower in ωB97M-V, by up to 0.03 eV. The relaxed TaCl2 is taken as the quartet in every method. The methods disagree on the spin of TaCl: the quintet is lower in PBE0-D3(BJ) and r²SCAN-D4, by up to 0.22 eV. The relaxed TaCl is taken as the triplet in every method. Its own record has more doubts.", "ωB97M-V": 1.33, "PBE0-D3(BJ)": 1.76, "r²SCAN-D4": 1.88, "B2GP-PLYP-D3(BJ)": 1.64, "CCSD(T)": 1.48}, {"member": "e⁻ + TaFCl2 → TaFCl + Cl⁻", "note": "The triplet of TaFCl2 lies too close to its singlet to be sure of its spin. In ωB97M-V, TaFCl2 is a mixture of spins (⟨S²⟩ is 0.29, against 0.00 for a pure singlet), and no energy is corrected for that. Its own record has more doubts.", "ωB97M-V": 1.44, "PBE0-D3(BJ)": 1.28, "r²SCAN-D4": 1.38, "B2GP-PLYP-D3(BJ)": 1.4, "CCSD(T)": 1.33}, {"member": "e⁻ + TaF2Cl2 → TaF2Cl + Cl⁻", "ωB97M-V": 0.59, "PBE0-D3(BJ)": 0.8, "r²SCAN-D4": 0.85, "B2GP-PLYP-D3(BJ)": 0.72, "CCSD(T)": 0.57}, {"member": "e⁻ + TaF3Cl2 → TaF3Cl + Cl⁻", "ωB97M-V": 0.53, "PBE0-D3(BJ)": 0.63, "r²SCAN-D4": 0.72, "B2GP-PLYP-D3(BJ)": 0.71, "CCSD(T)": 0.63}], "agreement": {"margin": 0.05, "all methods": {"on_each_member's_sign": {"agree": 4, "disagree": 0}, "on_each_pair's_order": {"agree": 4, "disagree": 2}}, "PBE0-D3(BJ) against ωB97M-V": {"on_each_member's_sign": {"agree": 4, "disagree": 0}, "on_each_pair's_order": {"agree": 5, "disagree": 1}, "mean_difference": 0.145, "mean_absolute_difference_as_percent_of_the_mean_size": 23.1, "mean_absolute_difference_in_changes_between_members_as_percent_of_their_mean_size": 54.2}, "r²SCAN-D4 against ωB97M-V": {"on_each_member's_sign": {"agree": 4, "disagree": 0}, "on_each_pair's_order": {"agree": 5, "disagree": 1}, "mean_difference": 0.235, "mean_absolute_difference_as_percent_of_the_mean_size": 27.2, "mean_absolute_difference_in_changes_between_members_as_percent_of_their_mean_size": 54.8}, "B2GP-PLYP-D3(BJ) against ωB97M-V": {"on_each_member's_sign": {"agree": 4, "disagree": 0}, "on_each_pair's_order": {"agree": 4, "disagree": 1, "too_close_to_tell": 1}, "mean_difference": 0.145, "mean_absolute_difference_as_percent_of_the_mean_size": 17.0, "mean_absolute_difference_in_changes_between_members_as_percent_of_their_mean_size": 31.7}, "CCSD(T) against ωB97M-V": {"on_each_member's_sign": {"agree": 4, "disagree": 0}, "on_each_pair's_order": {"agree": 4, "disagree": 2}, "mean_difference": 0.03, "mean_absolute_difference_as_percent_of_the_mean_size": 9.8, "mean_absolute_difference_in_changes_between_members_as_percent_of_their_mean_size": 25.9}}}, {"quantity": "the threshold at 0 K of dissociative ionisation, in eV", "methods_and_checks": ["A threshold is the least energy that an electron has to bring for the parts at rest, with no barrier or resonance calculated, and a negative one means that the step gives out energy. Single points in PySCF, in a triple-zeta basis with diffuse functions (quadruple zeta for CCSD(T)), on ωB97X-D3(BJ) structures, with a shared spin–orbit shift and, unless the value is vertical, zero-point energy. A member may never have been made. Each ion has the lowest form that any start reached. Other isomers weren't searched for, and may lie lower. The check that follows covers only the members that are marked as within it. On 16 measured thresholds of dissociative ionisation (of halomethanes, three hydrides and three carbonyls), ωB97M-V is off by a mean of 0.25 eV (2.1%), which passes the limit of 3% that was set beforehand, as do its trends."], "members": [{"member": "e⁻ + TaCl2 → TaCl⁺ + Cl + 2 e⁻", "note": "The methods disagree on the spin of TaCl2: the doublet is lower in ωB97M-V, by up to 0.03 eV. The relaxed TaCl2 is taken as the quartet in every method.", "ωB97M-V": 12.53, "PBE0-D3(BJ)": 12.54, "r²SCAN-D4": 12.61, "B2GP-PLYP-D3(BJ)": 12.57, "CCSD(T)": 12.56}, {"member": "e⁻ + TaFCl2 → TaFCl⁺ + Cl + 2 e⁻", "note": "The triplet of TaFCl2 lies too close to its singlet to be sure of its spin. In ωB97M-V, TaFCl2 is a mixture of spins (⟨S²⟩ is 0.29, against 0.00 for a pure singlet), and no energy is corrected for that.", "ωB97M-V": 12.88, "PBE0-D3(BJ)": 12.71, "r²SCAN-D4": 12.8, "B2GP-PLYP-D3(BJ)": 12.78, "CCSD(T)": 12.81}, {"member": "e⁻ + TaF3Cl2 → TaF3Cl⁺ + Cl + 2 e⁻", "ωB97M-V": 11.66, "PBE0-D3(BJ)": 11.62, "r²SCAN-D4": 11.69, "B2GP-PLYP-D3(BJ)": 11.66, "CCSD(T)": 11.64}], "agreement": {"margin": 0.05, "all methods": {"on_each_member's_sign": {"agree": 3, "disagree": 0}, "on_each_pair's_order": {"agree": 3, "disagree": 0}}, "PBE0-D3(BJ) against ωB97M-V": {"on_each_member's_sign": {"agree": 3, "disagree": 0}, "on_each_pair's_order": {"agree": 3, "disagree": 0}, "mean_difference": -0.0667, "mean_absolute_difference_as_percent_of_the_mean_size": 0.6, "mean_absolute_difference_in_changes_between_members_as_percent_of_their_mean_size": 14.8}, "r²SCAN-D4 against ωB97M-V": {"on_each_member's_sign": {"agree": 3, "disagree": 0}, "on_each_pair's_order": {"agree": 3, "disagree": 0}, "mean_difference": 0.01, "mean_absolute_difference_as_percent_of_the_mean_size": 0.5, "mean_absolute_difference_in_changes_between_members_as_percent_of_their_mean_size": 13.1}, "B2GP-PLYP-D3(BJ) against ωB97M-V": {"on_each_member's_sign": {"agree": 3, "disagree": 0}, "on_each_pair's_order": {"agree": 3, "disagree": 0}, "mean_difference": -0.02, "mean_absolute_difference_as_percent_of_the_mean_size": 0.4, "mean_absolute_difference_in_changes_between_members_as_percent_of_their_mean_size": 11.5}, "CCSD(T) against ωB97M-V": {"on_each_member's_sign": {"agree": 3, "disagree": 0}, "on_each_pair's_order": {"agree": 3, "disagree": 0}, "mean_difference": -0.02, "mean_absolute_difference_as_percent_of_the_mean_size": 0.3, "mean_absolute_difference_in_changes_between_members_as_percent_of_their_mean_size": 8.2}}}, {"quantity": "the threshold at 0 K of dissociative attachment, with the electron on what remains, in eV", "methods_and_checks": ["A threshold is the least energy that an electron has to bring for the parts at rest, with no barrier or resonance calculated, and a negative one means that the step gives out energy. Single points in PySCF, in a triple-zeta basis with diffuse functions (quadruple zeta for CCSD(T)), on ωB97X-D3(BJ) structures, with a shared spin–orbit shift and, unless the value is vertical, zero-point energy. A member may never have been made. Each ion has the lowest form that any start reached. Other isomers weren't searched for, and may lie lower. Thresholds of attachment aren't checked against measurements."], "members": [{"member": "e⁻ + TaCl2 → TaCl⁻ + Cl", "note": "The methods disagree on the spin of TaCl2: the doublet is lower in ωB97M-V, by up to 0.03 eV. The relaxed TaCl2 is taken as the quartet in every method. The spin–orbit shift, which is only rough for a transition metal's ions, is 0.40 eV for this value.", "ωB97M-V": 3.79, "PBE0-D3(BJ)": 4.05, "r²SCAN-D4": 4.19, "B2GP-PLYP-D3(BJ)": 3.99, "CCSD(T)": 3.86}, {"member": "e⁻ + TaFCl2 → TaFCl⁻ + Cl", "note": "The methods disagree on the spin of TaFCl⁻: the singlet is lower in r²SCAN-D4, by up to 0.11 eV. The relaxed TaFCl⁻ is taken as the triplet in every method. The triplet of TaFCl2 lies too close to its singlet to be sure of its spin. Its own record has more doubts.", "ωB97M-V": 3.43, "PBE0-D3(BJ)": 3.52, "r²SCAN-D4": 3.82, "B2GP-PLYP-D3(BJ)": 3.44, "CCSD(T)": 3.31}, {"member": "e⁻ + TaF3Cl2 → TaF3Cl⁻ + Cl", "ωB97M-V": 2.11, "PBE0-D3(BJ)": 2.39, "r²SCAN-D4": 2.6, "B2GP-PLYP-D3(BJ)": 2.26, "CCSD(T)": 2.06}], "agreement": {"margin": 0.05, "all methods": {"on_each_member's_sign": {"agree": 3, "disagree": 0}, "on_each_pair's_order": {"agree": 3, "disagree": 0}}, "PBE0-D3(BJ) against ωB97M-V": {"on_each_member's_sign": {"agree": 3, "disagree": 0}, "on_each_pair's_order": {"agree": 3, "disagree": 0}, "mean_difference": 0.21, "mean_absolute_difference_as_percent_of_the_mean_size": 6.8, "mean_absolute_difference_in_changes_between_members_as_percent_of_their_mean_size": 11.3}, "r²SCAN-D4 against ωB97M-V": {"on_each_member's_sign": {"agree": 3, "disagree": 0}, "on_each_pair's_order": {"agree": 3, "disagree": 0}, "mean_difference": 0.427, "mean_absolute_difference_as_percent_of_the_mean_size": 13.7, "mean_absolute_difference_in_changes_between_members_as_percent_of_their_mean_size": 6.0}, "B2GP-PLYP-D3(BJ) against ωB97M-V": {"on_each_member's_sign": {"agree": 3, "disagree": 0}, "on_each_pair's_order": {"agree": 3, "disagree": 0}, "mean_difference": 0.12, "mean_absolute_difference_as_percent_of_the_mean_size": 3.9, "mean_absolute_difference_in_changes_between_members_as_percent_of_their_mean_size": 11.3}, "CCSD(T) against ωB97M-V": {"on_each_member's_sign": {"agree": 3, "disagree": 0}, "on_each_pair's_order": {"agree": 3, "disagree": 0}, "mean_difference": -0.0333, "mean_absolute_difference_as_percent_of_the_mean_size": 2.6, "mean_absolute_difference_in_changes_between_members_as_percent_of_their_mean_size": 11.3}}}]}